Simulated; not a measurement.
{"formula": "CaZrO3", "space_group": "Pbam", "property": "relaxed structure and formation energy", "method": {"name": "r²SCAN", "program": "dft", "known_error": "On oxides and halides in our tests, it missed measured formation enthalpies by 0.07 eV per atom and volumes by 1% on average. Its competing phases and elements may have used any of our builds. Put on one zero, their energies agreed within 0.13 meV per atom in nine of ten, but about one magnetic run in fifty ended in another state."}, "notes": ["A learned potential took the relaxation's first steps, and DFT finished it. No distortion of lower symmetry was looked for, except any that an order of spins or orbitals brings, so the crystal may be unstable against one.", "The hull is built from a list of measured and predicted phases of these elements, in the same method. Most of those were relaxed by a learned potential and then loosely by DFT, which in a few left the potential's cell as it was.", "In our tests the cohesive energies of 22 transition metals missed by 0.4 eV per atom on average, and a compound carries its elements' errors in proportion.", "A label such as Ca1 counts that element's sites, in the structure's order.", "The formation energy is relative to fcc Ca, ω-Zr (lower in r²SCAN than its usual form) and O₂ molecules.", "The gap in r²SCAN is typically 20 to 30% too narrow, by our tests."], "values": {"formation_energy_eV_per_atom": -3.568, "energy_above_hull_meV_per_atom": 27, "cohesive_energy_eV_per_atom": 6.83, "band_gap_eV": 4.3, "gap_is_direct": true, "least_direct_gap_eV": 4.3, "density_g_per_cm3": 4.55, "volume_Å3_per_atom": 13.08, "magnetic_order": "none", "dimensions_of_bonding": 3, "is_polar": false, "nearest_neighbours_Å": {"Zr–O": 2.07, "Ca–O": 2.32}, "neighbours": {"Ca1": "6 O at 2.33 to 2.67 Å [2 more O at 3.18 Å]", "Ca2": "7 O (5 at 2.32 to 2.43 and 2 at 2.94 to 3.04 Å) [2 more O at 3.21 Å]", "Zr": "6 O at 2.07 to 2.12 Å [ZrO₆ octahedron, angles 86 to 95°]", "O1, O2 and O5": "2 Zr at 2.07 to 2.11 Å (149 to 153° apart) and 2 Ca at 2.42 to 2.44 Å", "O3": "2 Zr at 2.12 Å and 2 Ca at 2.33 and 2.67 Å", "O4": "2 Zr at 2.11 Å and 3 Ca (1 at 2.32, 1 at 2.94 and 1 at 3.04 Å)"}, "shortest_distances_of_other_pairs_Å": {"Ca–Zr": 3.36, "Ca–Ca": 3.79, "Zr–Zr": 3.98}, "lowest_mixture_of_other_formulas": [{"formula": "Ca2ZrO4", "space_group": "Pbam", "share_of_atoms": 0.583, "formation_energy_eV_per_atom": -3.494, "structure_is_by_analogy": true}, {"formula": "Ca2Zr7O16", "space_group": "R-3", "share_of_atoms": 0.417, "formation_energy_eV_per_atom": -3.687, "structure_is_by_analogy": true}], "energy_above_that_mixture_meV_per_atom": 6}, "measured": ["Measured on CaZrO3 (perovskite type, Pnma): density 4.621 g/cm³ (X-ray cell volume).", "Measured on CaZrO3 (perovskite, Pnma): formation enthalpy -1766.9 kJ/mol (298.15 K).", "Measured on CaZrO3 (Pnma): formation enthalpy -1776 kJ/mol (powder, 298.15 K, hydrofluoric acid solution calorimetry).", "Measured on CaZrO3 (Pm-3m): volume 12.99 Å³/atom (diffraction)."], "structure": {"cell": {"a": 5.755, "b": 11.331, "c": 8.026}, "sites": [["Ca", "4g", 0.2116, 0.1371, 0], ["Ca", "4h", 0.2447, 0.112, 0.5], ["Zr", "8i", 0.2421, 0.3746, 0.2502], ["O", "4e", 0, 0, 0.3108], ["O", "4f", 0, 0.5, 0.32], ["O", "4g", 0.2315, 0.932, 0], ["O", "4h", 0.2461, 0.8166, 0.5], ["O", "8i", 0.0235, 0.7413, 0.1851]], "relaxed_in": "r²SCAN", "before_relaxation": {"source": "a calculated one from the Materials Project", "space_group": "Pba2", "cell": {"a": 5.832, "b": 11.457, "c": 8.124}, "sites": [["Ca", "4c", 0.2358, 0.1121, 0], ["Ca", "4c", 0.2494, 0.1381, 0.4995], ["Zr", "4c", 0.2475, 0.3748, 0.2502], ["Zr", "4c", 0.2499, 0.3751, 0.7503], ["O", "2a", 0, 0, 0.1891], ["O", "2a", 0, 0, 0.8171], ["O", "2b", 0, 0.5, 0.1816], ["O", "2b", 0, 0.5, 0.8172], ["O", "4c", 0.0012, 0.7495, 0.3176], ["O", "4c", 0.0121, 0.2454, 0.686], ["O", "4c", 0.2318, 0.8155, 0.0014], ["O", "4c", 0.2499, 0.434, 0.5012]]}}, "notes_on_the_results": {"notes": ["The crystal's relaxation began in space group Pba2 with 40 atoms in the primitive cell, and ended within 0.03 Å of the higher symmetry of space group Pbam.", "Through its 6 O, Ca1 shares edges with 3 Ca and 4 Zr, and corners with 4 Zr. Through its 7 O, Ca2 shares edges with 4 Ca and 6 Zr, and corners with 2 Ca and 2 Zr. Through its 6 O, Zr shares edges with 5 Ca, and corners with 3 Ca and 6 Zr (Zr–O–Zr 143 to 153°).", "The crystal lies 27 meV per atom above another structure of this formula, a measured one (COD 1532747) in space group Pnma. That structure has a formation energy of −3.595 eV per atom and 12.9 Å³ per atom, and is listed with 20 atoms in its primitive cell. On its own mesh of k-points, that structure's gap is 4.6 eV in r²SCAN.", "No moments survive from a start with parallel spins.", "The band gap is direct, at Γ."]}, "run_times": {"relaxation_and_ground_state": ["The learned potential PET-MAD, first guess at the structure, which DFT may not use (40 atoms): 17 s on 4 vCPUs (AMD EPYC).", "r²SCAN single point (40 atoms, 16 k-points, spin-polarised): 53 s on 4 vCPUs (AMD EPYC).", "r²SCAN single point (40 atoms, 80 k-points): 21 s on 16 vCPUs (AMD EPYC).", "r²SCAN relaxation (40 atoms, 16 k-points, 9 steps): 36 s on 16 vCPUs (AMD EPYC).", "r²SCAN single point with band energies, 3 runs (40 atoms, 16 k-points): from 13 s (bands at 11 k-points) to 36 s (bands at 58 k-points) on 16 vCPUs (AMD EPYC), summing to 66 s.", "r²SCAN single point with band energies (40 atoms, 16 k-points, bands at 6 k-points): 33 s on 4 vCPUs (AMD EPYC).", "Together these used 40 vCPU-minutes."]}}